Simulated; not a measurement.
{"formula": "SrZrO3", "space_group": "Pnma", "property": "each d shell's own U and V, and the gap and moments with them", "method": {"name": "linear response for U and V in r²SCAN, starting from the crystal as relaxed in r²SCAN", "program": "dft", "settings": {"element": "Zr"}, "run_in": "r²SCAN+U+V", "as_run": ["The DFT code calculated U and V by linear response in r²SCAN, without spin and with no atom moved, and repeated that until they were self-consistent."], "by_quantity": ["band gap: r²SCAN with its own U and V"], "in_general": "U, the repulsion within a d shell, and V, that with the ligands' p shells, come from their occupations' response to shifted levels, self-consistently in r²SCAN, on the ground state's structure and magnetic order. A U belongs to its functional and orbitals, here the 2+ ions'. Gaps missed measured ones by 0.4 eV on average in chlorides, bromides and chalcogenides, and 1 in oxides. MnF₂'s is over 3 eV too narrow. The DFT code calculates the states, their responses and each U and V. Our own scripts take means, gaps and orbitals' shares from its outputs, and the middle of any V that it gives only as a range.", "caveats": ["U and V are calculated, but the orbitals on which they act were chosen here partly for giving gaps nearer to some measured ones, perhaps including this crystal's."]}, "notes": ["The DFT code calculated U and V by linear response in r²SCAN, without spin and with no atom moved, and repeated that until they were self-consistent."], "values": {"mean_U_by_linear_response_in_r²SCAN_in_eV": 3.59, "mean_V_to_the_ligands_by_linear_response_in_r²SCAN_in_eV": 1.26, "band_gap_by_r²SCAN+U+V_in_eV": 5.26, "band_gap_by_r²SCAN+U_with_its_own_U_and_no_V_in_eV": 5.03, "largest_moment_of_an_atom_by_r²SCAN+U+V_in_μB": 0}, "structure": {"cell": {"a": 5.839, "b": 8.209, "c": 5.794}, "sites": [["Sr", "4c", 0.0303, 0.25, 0.4933], ["Zr", "4a", 0, 0, 0], ["O", "4c", 0.4814, 0.25, 0.5744], ["O", "8d", 0.2147, 0.5393, 0.7145]], "relaxed_in": "r²SCAN", "starting_structure": "a measured one from the Crystallography Open Database"}, "notes_on_the_results": {"notes": ["U: Zr 3.59 eV. V: Zr–O 1.26 eV at 2.10 Å.", "Raising the d levels of one Zr atom drives electrons out of its shell at 0.251 per eV with the potential held, and at 0.145 once the other electrons have responded. U is roughly the difference of those two rates' reciprocals.", "Occupations of the natural d orbitals, out of 1: Zr, 1.94 electrons, 0.26 × 2, 0.15 × 3 of each spin.", "Band gap: U and V give 5.26 eV, the same U alone gives 5.03 eV, and plain r²SCAN gives 4.27 eV.", "Within 0.3 eV of the k-mesh's band edges, the valence band is 96% O p, and the conduction band 91% Zr d. Here d is counted on the 2+ ions' orbitals."]}, "run_times": {"this_calculation": ["r²SCAN+U+V self-consistent Hubbard parameters by DFPT with ground states and bands (20 atoms, 2×2×2 k-mesh, 2-point q-mesh): 2.3 min on 16 vCPUs (AMD EPYC)."]}}